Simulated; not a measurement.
{"formula": "HfZrNb4", "space_group": "F-43m", "property": "Bader charges", "method": {"name": "r²SCAN, with Bader's analysis of the density", "program": "our DFT code", "known_error": "In our tests on over 100 crystals, our DFT code's and VASP's mean charges of an element differed by 0.01 e in the median, and by about 0.3 e at most, in perchlorates, where our DFT code's match a calculation with all the electrons."}, "notes": ["A Bader charge is not an oxidation state: in a salt it's usually smaller, and in an alloy it also counts how the atoms share the space.", "Our own script averages the atoms' charges, and gives any maximum of the density on a bond between two like atoms of a non-metal or metalloid to those atoms.", "Electrons between the atoms, as in an electride, count as an atom's unless the density has a maximum there.", "The values leave out spin–orbit coupling."], "caution": "The crystal's structure or ground state is in some doubt; see the notes after the results.", "structure": {"cell": {"a": 7.827}, "sites": [["Hf", "4a", 0, 0, 0], ["Zr", "4c", 0.25, 0.25, 0.25], ["Nb", "16e", 0.625, 0.625, 0.625]], "relaxed_in": "r²SCAN", "starting_structure": "a calculated one from the Alexandria database"}, "values": {"mean_charges_e": {"Hf": 1.03, "Zr": 1.15, "Nb": -0.55}, "mean_basin_volumes_Å3": {"Hf": 18.0, "Zr": 17.0, "Nb": 21.2}}, "ground_state": {"method": "r²SCAN", "program": "our DFT code", "energy_above_hull_meV_per_atom": 63, "magnetic_order": "ferromagnetic", "kind_of_order_is_decided_in_this_method": false}, "notes_on_the_results": {"notes": ["The remaining notes are on the crystal's structure and ground state.", "The magnetic order is undecided, since the lowest states are too close to rank with confidence. DFT often gives a metal weak moments that the real one lacks, so this one's may not be real."]}, "run_times": {"this_property": ["Our DFT code, r²SCAN single point with Bader charges (6 atoms, 9×9×9 k-mesh, spin-polarised): 40 s on 4 vCPUs (AMD EPYC)."]}}